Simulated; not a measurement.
{"formula": "Sr4CaFe2O6S2", "space_group": "P-4m2", "property": "band gap", "method": {"name": "HSE06, without phonons or spin–orbit coupling", "program": "dft", "known_error": "In our tests on 44 magnetic insulators of 3d metals, HSE06 missed the measured gap, mostly an edge of absorption, by 0.7 eV on average, and was usually too wide."}, "notes": ["Whether the gap is direct is judged in the zone of the magnetic cell, which is twice as large as the crystal's primitive cell and folds its bands.", "Excitations within a partly filled d shell can absorb light far below this gap.", "The remaining notes are on the crystal's structure and ground state.", "r²SCAN can choose the wrong magnetic order, or give one to a crystal that really has none."], "values": {"band_gap_eV": 3.7, "gap_type": "indirect, but nearly direct", "least_direct_gap_eV": 3.72}, "structure": {"cell": {"a": 3.898, "c": 16.733}, "sites": [["Sr", "2g", 0, 0.5, 0.2047], ["Sr", "2g", 0, 0.5, 0.4173], ["Ca", "1a", 0, 0, 0], ["Fe", "2g", 0, 0.5, 0.6775], ["O", "2e", 0, 0, 0.3021], ["O", "2f", 0.5, 0.5, 0.3023], ["O", "2g", 0, 0.5, 0.5643], ["S", "2g", 0, 0.5, 0.8877]], "relaxed_in": "r²SCAN", "starting_structure": "a calculated one from the Alexandria database"}, "ground_state": {"method": "r²SCAN", "program": "dft", "energy_above_hull_meV_per_atom": 61, "band_gap_eV": 2.0, "magnetic_order": "antiferromagnetic"}, "run_times": {"this_property": ["HSE06 single point with band energies (30 atoms, 16 k-points, bands at 5 k-points, spin-polarised): 1.9 min on 16 vCPUs (AMD EPYC)."]}}